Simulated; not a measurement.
{"formula": "MgSnO3", "space_group": "R3c", "property": "point defect", "of": {"defect": "interstitial H"}, "method": {"name": "HSE06 supercell at one k-point, with the atoms held where r²SCAN left them after a search in PBEsol, and corrected for its size", "program": "VASP 6.6.1, with our DFT code for the band gap and the permittivities, and pydefect 0.10.1 for the correction", "known_error": "Hydrogen's levels were 0.09 eV from measured ones on average in eight semiconductors, though in wide gaps it came out deep where a shallow state is also seen."}, "notes": ["Charges from +1 to −1 were calculated, in a supercell of 80 atoms whose images lie 10.5 Å apart. There, at one mean-value k-point, away from Γ, VASP relaxed ten defect structures with PBEsol, and then, with r²SCAN, the best at each charge that the defect held. A relaxation stops, often at its first step in the second functional, once it is predicted to gain under 4 meV more in the first or 8 meV in the second, and that gain is counted. One that runs out of steps may have up to 50 meV left. The size correction (after Kumagai and Oba) uses a static permittivity of 9.7 to 12.4 by axis.", "Only its likeliest places were calculated, so a lower one may have been missed. Only the nearest neighbours are listed, so longer bonds may be left out.", "The remaining notes are on the crystal's structure and ground state.", "The gap in r²SCAN is typically 20 to 30% too narrow, by our tests."], "caution": "Some of these results are doubtful; see the notes after them.", "values": {"host_band_gap_eV": 4.14, "stable_charges": [1, 0], "transition_levels": [{"charges": "+1/0", "above_valence_band_eV": 4.1, "below_conduction_band_eV": 0.04, "kind": "shallow donor"}]}, "structure": {"cell": {"a": 5.238, "c": 14.04}, "sites": [["Mg", "6a", 0, 0, 0], ["Sn", "6a", 0, 0, 0.2091], ["O", "18b", 0.0355, 0.3635, 0.2741]], "relaxed_in": "r²SCAN", "starting_structure": "a calculated one from the Alexandria database"}, "ground_state": {"method": "r²SCAN", "program": "our DFT code", "energy_above_hull_meV_per_atom": 6, "magnetic_order": "none"}, "notes_on_the_results": {"notes": ["VASP then ran HSE06 on two of the defect's structures and on the perfect cell, with the atoms held. Those are the states that were stable in r²SCAN or might become so, and the hybrid hasn't tested any other charge. The valence-band top is the perfect cell's highest level, moved by r²SCAN's step from its k-point to the true top, and the gap of 4.1 eV is HSE06's by our DFT code. These values leave out spin–orbit coupling, which hardly changes the ground state's gap.", "As the Fermi level rises through the gap, the defect's charge goes from +1 to 0. (+1/0) is shallow: no deeper state of its electron was found, and a hydrogen-like model with a calculated band mass of 0.33 free-electron masses binds it by roughly 0.04 eV. No negative state was found to be stable in the gap.", "Counting from the valence-band top, the study from r²SCAN's energies, in the same gap, has (+1/0) shallow, about 0.04 eV from the conduction-band bottom by a hydrogen-like model.", "At a charge of +1, it has 1 O at 1.02 Å.", "In HSE06 some of the charge is in a band at a charge of 0, so that state is left out.", "These further numbers aren't settled. A state at a charge of 0 isn't counted, since some of the charge is in a band. If it is counted, then by HSE06's own states, at +1 and 0, (+1/0) lies 0.58 eV inside the conduction band. The energy of so spread an electron depends on the cell. At its one k-point, the perfect crystal's lowest empty level lies 0.87 eV above the conduction-band bottom, and the electron gains up to 0.15 eV by exchange with itself.", "A shallow level's depth isn't the hybrid's own, since the model takes its mass and permittivity from the study in r²SCAN. HSE06 often makes so wide a gap too narrow, by a few tenths of an eV or, in the widest, by over 2 eV, so levels may lie further from one edge or both than is given, and one just inside the true gap may be missed."]}, "run_times": {"this_property": ["Our DFT code, r²SCAN single point (10 atoms, 108 k-points): 7 s on 4 vCPUs (AMD EPYC).", "Our DFT code, HSE06 single point with band energies (10 atoms, 4×4×4 k-mesh, bands at 2 k-points): 19 s on 16 vCPUs (AMD EPYC).", "Our DFT code, r²SCAN single point with band energies (10 atoms, 196 k-points, bands at 4 k-points): 9 s on 4 vCPUs (AMD EPYC).", "Our DFT code, r²SCAN DFPT Γ-point phonons, permittivity and Born charges with their ground state (10 atoms, 108 k-points, further k-points of its own for the field's response): 22 s on 16 vCPUs (AMD EPYC).", "pydefect, finite-size charge corrections, 18 runs: 2 to 4 s each on 4 vCPUs, summing to 42 s.", "Its runs, timed or not, include those on the perfect crystal, and the semilocal search for the defect's structures."]}}